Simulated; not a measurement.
{"formula": "Mg2Am3Sb3O14", "space_group": "R-3m", "property": "band gap", "method": {"name": "HSE06, without phonons or spin–orbit coupling", "program": "our DFT code", "known_error": "We have no test on such magnets, and in our tests on four magnetic dioxides of actinides HSE06 missed the measured gap by 0.3 eV on average."}, "notes": ["The least direct gap is taken within one spin.", "With americium this gap may depend on the code: in our one test, of its diiodide, VASP's was 0.4 eV narrower than our DFT code's.", "HSE06 with spin–orbit coupling isn't set up here for magnets.", "Spin–orbit coupling, which is left out, splits a partly filled f shell, and may change this gap markedly.", "Coordinates of k are in the reciprocal axes of the conventional cell.", "The remaining notes are on the crystal's structure and ground state.", "Nearly all the compounds of Am from which the hull is built are copies of like elements' compounds, so a missing competing phase is likelier than usual.", "A partly filled 5f shell has several states in r²SCAN, and a calculation can end in one that is up to 0.1 eV per atom above the lowest, with another gap and another ranking of the magnetic orders. In our tests against measurement, r²SCAN bound trivalent americium too weakly, by about 0.8 eV for each Am atom, and tetravalent by 0.4. So it can make americium divalent where it really isn't.", "The ground state's moments on americium are the spins alone, without the orbital moments that spin–orbit coupling brings. In trivalent americium, the usual kind, the orbital moment cancels the spin, so americium may really have no moment.", "r²SCAN puts the filled 5f levels of americium too high and the empty ones too low, so the real gap may be much wider than r²SCAN's, as it was by 1.5 to 2 eV in our tests of three dioxides.", "The ground state's two gaps alone don't show whether spin–orbit coupling has inverted the bands.", "r²SCAN can choose the wrong magnetic order, or give one to a crystal that really has none."], "caution": "The crystal's structure or ground state is in some doubt; see the notes after the results.", "values": {"band_gap_eV": 2.34, "gap_type": "indirect", "valence_top_at": "zone-boundary point k = (0, 0, 1.5)", "conduction_bottom_at": "Γ", "least_direct_gap_eV": 2.39, "least_direct_gap_at": "Γ", "band_gap_with_spin_orbit_eV": null}, "structure": {"cell": {"a": 7.407, "c": 17.533}, "sites": [["Mg", "3a", 0, 0, 0], ["Mg", "3b", 0, 0, 0.5], ["Am", "9d", 0.5, 0, 0.5], ["Sb", "9e", 0.5, 0, 0], ["O", "6c", 0, 0, 0.1136], ["O", "18h", 0.1348, 0.8652, 0.6876], ["O", "18h", 0.144, 0.856, 0.4429]], "relaxed_in": "r²SCAN", "starting_structure": "a guess, made by putting other elements into another crystal's structure, with its cell estimated from like compounds, by learned potentials and a fit to DFT's volumes"}, "ground_state": {"method": "r²SCAN", "program": "our DFT code", "energy_above_hull_meV_per_atom": 0, "band_gap_eV": 0.52, "band_gap_with_spin_orbit_eV": 0.34, "magnetic_order": "ferromagnetic", "kind_of_order_is_decided_in_this_method": false}, "notes_on_the_results": {"notes": ["Both edges belong to the majority spin.", "The remaining notes are on the crystal's structure and ground state.", "The magnetic order is undecided, since the lowest states are too close to rank with confidence.", "The gap depends on the order: in r²SCAN and on the same k-points, another state, with opposed spins and no net moment, has a gap that is 0.10 eV wider."]}, "run_times": {"this_property": ["Our DFT code, HSE06 single point with band energies, 2 runs (22 atoms, 3×3×3 k-mesh, bands at 5 k-points, spin-polarised): 3.3 to 6.9 min each on 16 vCPUs (Intel Xeon).", "Our DFT code, PBEsol+U single point, 2 runs (22 atoms, 2×2×2 k-mesh, spin-polarised): 17 to 18 s each on 4 vCPUs (Intel Xeon).", "Our DFT code, PBEsol+U search for the lowest filling of the orbitals (22 atoms, 2×2×2 k-mesh, spin-polarised, light settings): 15 s on 4 vCPUs (Intel Xeon).", "Together these used 2.8 vCPU-hours."]}}